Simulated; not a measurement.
{"film": "amorphous In–Ga–Zn oxide (In:Ga:Zn = 1:3:6)", "defect": "one added F", "series": "Added F atoms in amorphous In–Ga–Zn oxide (In:Ga:Zn = 1:3:6), from site to site", "method": "Plane-wave PAW DFT in our DFT code, at the one k-point (¼, ¼, ¼) and at the film's own fixed lattice. r²SCAN found the structures, with the middle of a smooth cutoff at 330 eV in the searches and then at 540 eV. HSE06, DD-PBE0 and HISS are single points at those structures, at 510 eV. DD-PBE0 has 1/ε∞ = 0.288 of exact exchange, by the film's calculated ε∞, and HISS is a double range-separated hybrid. An even number of electrons was relaxed without spin, and then tested for a lower magnetic state in r²SCAN, but not in the hybrids. \"HSE06, relaxed\" is no single point, but has each structure converged again in HSE06. At each charge DFT relaxed starting structures about the site. Where a first round of those gave a form of the wanted sort, with an even number of electrons, a learned potential proposed more. The lowest form of that sort was taken, which needn't be the lowest in the cell. Where hops were searched, it then settled, step by step, into any lower minimum that it reaches with its charge kept, either over less than 0.2 eV or, if that minimum is no hop away, by a way no higher than its lowest hop. The film wasn't annealed about it. Only the ion F⁻ was searched, between the film's atoms or in the place of an O that it pushes out. The first starts lay within about 3.5 Å of the chosen O, and were followed wherever they relaxed to. A formation energy has the Fermi level at the same method's conduction edge, counts F from ½F₂ at rest, and has Kumagai and Oba's correction for a charge's images. The edges are from a 2×2×2 mesh through Γ. Electrons that spread over more than a quarter of the atoms are the band's, and give no value. Atoms' charges and spins, lengths and harmonic wavenumbers are r²SCAN's, the last with all but the defect's own atoms held. A free energy adds the ideal gases, those atoms' modes and an O₂'s spin states, less the chosen O's three modes for each O of the film that those atoms include or replace, and no other change in the film's vibrations or edges. To see whether the glass itself had relaxed, each of r²SCAN's forms was undone and relaxed, which can miss a gain. A form one hop away wasn't, and may include one. It's the end of a hop that was recorded, and others may end lower. In, Ga and Zn count as bonded to O, F or N within 2.65, 2.35 and 2.5 Å, and to Cl within 0.35 more. Two anions are bonded within 2.1 Å, or 2.3 with Cl. A metal's count of O leaves out an added O₂. Its bond to O is broken or made if it passes that length by 0.15 Å on both sides. Coordinates are in Å from the middle of the defect's anions, or from the O that has most of a lone hole, as are a form's distances to the chosen site and to other forms. The film's change leaves out any atom that is added or taken out, with its bonds.", "film's_making": "The film is modelled by 8 cubic, periodic and stoichiometric cells of 154 atoms, with no surface and no hydrogen of their own. A learned potential cooled each from a melt, at 10 K/ps from 1,900 to 700 K, at no pressure. r²SCAN relaxed the cells to zero pressure, though a cube keeps a shear stress of about 1 GPa, and aged them: it put a vacancy (neutral, and +2) or a proton at each O, or a hydride beside each metal atom, relaxed, undid that and relaxed again, and kept any form that was over 0.04 eV lower with no O–O or metal–metal bond. A wider search can still find lower ones. A sputtered or ALD film isn't made so, and its structure may differ.", "known_errors": "At 30 sites of ten such defects in three compositions, r²SCAN's search was repeated with up to twice the starts and other random shakes. Of their 55 forms, 51 kept their energy within 0.05 eV. The other four differed by 0.3 to 0.5 eV (20 to 35% of r²SCAN's mean gap), two each way, so a search can miss a lower form. In cells four times as large, relaxed again in r²SCAN at the lower cutoff and with no new search, 55 formation energies moved by 0.13 eV, and 39 levels by 0.12 (root mean squares; both about 9% of that gap). Those of charged added O, of two holes and of two trapped electrons moved by up to 0.5. At the same structures, 16 r²SCAN levels differed in VASP by 0.04 eV, and 47 formation energies by 0.08 (root mean squares; 3 and 6% of that gap).", "lab_check": "No energy or level of this defect in an amorphous film was compared with a measurement, so those and their trends with composition are unchecked. In crystals, the enthalpies of making ZnF₂ and GaF₃ from their metals' oxides and F₂, with O₂ given off, were compared with measured ones, at 298 K and with r²SCAN's harmonic modes. HSE06's were 2.5% off (0.05 eV for each F; a root mean square), within our bar of 0.2 eV, r²SCAN's and DD-PBE0's 3%, and HISS's 6%. HSE06's gap of amorphous InGaZnO₄ is 21% under measured ones, and DD-PBE0's and HISS's are 8 to 9% over.", "cell": {"atoms": "In7 Ga21 Zn42 O84", "side_Å": 12.53, "film's_density_g/cm³": 5.44}, "site": "cell 1, site 139, an O that was chosen at random, apart from its cell's others", "cell's_gap_eV": {"r²SCAN": 1.19, "HSE06": 2.36, "DD-PBE0": 3.43, "HISS": 3.23, "HSE06, relaxed": 2.4}, "calculated_static_permittivity_in_the_correction": 11.7, "charges": [{"charge": "−1", "starting_structures": "54", "it_is": "a fluoride ion", "its_anions": [{"atom": "F", "its_metals_(and_how_many_O_each_has)": "In at 2.13 Å (4 O), In at 2.21 Å (5 O)", "Bader_charge_e": -0.8}], "from_the_chosen_site_Å": 7.62, "film's_change": {"furthest_move": "O by 1.50 Å", "move_over_0.5_Å": "1 O", "bonds_broken": "1 In–O and 2 Zn–O", "bonds_made": "1 In–O and 1 Zn–O"}, "atoms_within_3.5_Å_xyz": "F 0.00 0.00 0.00; In -1.03 -0.91 1.63; In 1.02 -0.42 -1.91; Zn -1.33 1.85 -1.39; O 0.16 0.71 2.59; O -1.61 -2.21 0.09; O 0.40 1.66 -2.18; O 2.58 0.76 -0.95; Ga 0.04 2.39 1.76; Zn 0.13 -3.07 -0.31; O 1.80 -2.26 -1.11; O -1.49 2.62 0.75; O -2.85 0.87 -0.93; Ga 1.77 2.38 -1.05; O -0.76 -1.14 -2.89; O 1.36 3.00 0.63", "its_own_atoms'_wavenumbers_cm⁻¹": [419, 229, 138], "formation_energy_eV": {"r²SCAN": -4.24, "HSE06": -4.24, "DD-PBE0": -4.76, "HISS": -4.91, "HSE06, relaxed": -4.27}, "of_which_the_images'_correction_in_r²SCAN_eV": 0.12, "to_add_for_a_free_energy_eV": {"against": "1 bar of F₂", "100 °C": 0.31, "250 °C": 0.43}}], "note_on_the_runs": "A run of rough relaxations has up to four, with the time of all and the steps of the longest.", "run_times": ["rough r²SCAN relaxations of a search, in our DFT code, 16 runs (154 to 155 atoms): 179 to 1,376 s each on 4 vCPUs (AMD EPYC, Intel Xeon).", "relaxations with a learned potential, and not DFT (155 atoms): 6 s on one shared H100.", "r²SCAN relaxation and single point, in our DFT code, 2 runs (154 to 155 atoms): 129 to 473 s each on 8 vCPUs (AMD EPYC, Intel Xeon).", "single points in HSE06, DD-PBE0, HISS, with the search for lower states, in our DFT code (155 atoms): 61 s on one H100.", "HSE06 relaxation and single point, in our DFT code (155 atoms): 39 s on one H100.", "r²SCAN force constants by finite differences, in our DFT code, 2 runs (154 to 155 atoms): 139 to 226 s each on 8 vCPUs (AMD EPYC, Intel Xeon).", "the molecule F₂ in each method, with its modes, in our DFT code (2 atoms): 238 s on 8 vCPUs (AMD EPYC 9755).", "rough r²SCAN relaxations of a search, in our DFT code (154 atoms): 11 s on one H200.", "r²SCAN relaxation and single point, in our DFT code (154 atoms): 17 s on one H200.", "single points in HSE06, DD-PBE0, HISS, with the search for lower states, in our DFT code (154 atoms): 40 s on one H200.", "HSE06 relaxation and single point, in our DFT code (154 atoms): 32 s on one H200.", "single points in r²SCAN, HSE06, DD-PBE0, HISS, with the search for lower states, in our DFT code (154 atoms): 99 s on one H200.", "single points in HSE06, with the search for lower states, in our DFT code (154 atoms): 35 s on one H200."]}